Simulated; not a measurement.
{"formula": "MgAgAl4", "space_group": "C2/m", "property": "Bader charges", "method": {"name": "r²SCAN, with Bader's analysis of the density", "program": "our DFT code", "known_error": "In our tests on over 100 crystals, our DFT code's and VASP's mean charges of an element differed by 0.01 e in the median, and by about 0.3 e at most, in perchlorates, where our DFT code's match a calculation with all the electrons."}, "notes": ["Sites are numbered by element in the order of the structure's list, and are given only where an element's atoms differ by 0.05 e or more.", "A Bader charge is not an oxidation state: in a salt it's usually smaller, and in an alloy it also counts how the atoms share the space.", "Our own script averages the atoms' charges, and gives any maximum of the density on a bond between two like atoms of a non-metal or metalloid to those atoms.", "Electrons between the atoms, as in an electride, count as an atom's unless the density has a maximum there."], "structure": {"cell": {"a": 5.003, "b": 8.7, "c": 5.004, "beta": 109.65}, "sites": [["Mg", "2a", 0, 0, 0], ["Ag", "2d", 0, 0.5, 0.5], ["Al", "4g", 0, 0.332, 0], ["Al", "4h", 0, 0.1738, 0.5]], "relaxed_in": "r²SCAN", "starting_structure": "a calculated one from the Alexandria database"}, "values": {"mean_charges_e": {"Mg": 1.55, "Ag": -1.1, "Al": -0.11}, "charges_of_unlike_sites_e": {"Al1": -0.18, "Al2": -0.04}, "mean_basin_volumes_Å3": {"Mg": 5.9, "Ag": 23.1, "Al": 18.4}}, "ground_state": {"method": "r²SCAN", "program": "our DFT code", "energy_above_hull_meV_per_atom": 108, "magnetic_order": "none"}, "run_times": {"this_property": ["Our DFT code, r²SCAN single point with Bader charges (6 atoms, 840 k-points): 24 s on 4 vCPUs (Intel Xeon)."]}}